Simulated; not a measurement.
{"formula": "C3H8INO2", "space_group": "P2_1/c", "property": "spin–orbit splittings at the band edges", "method": {"name": "r²SCAN with spin–orbit coupling", "program": "dft", "known_error": "In our tests on 11 semiconductors with no atom heavier than tellurium, r²SCAN's split-off energies were typically 5% under the measured ones (in Carrier and Wei, arXiv:cond-mat/0403409), while its gaps are usually too narrow, and its spin splittings have had only one test against measurement (Sakano et al., arXiv:1205.3005)."}, "notes": ["The bands, and so the gap, were made self-consistent with spin–orbit coupling, with no atom moved.", "The crystal has an inversion, which with time reversal keeps every level twofold, so no band's spins are split.", "Coordinates of k are in the reciprocal axes of the conventional cell.", "The remaining notes are on the crystal's structure and ground state.", "In a crystal of molecules, the gap in r²SCAN+rVV10 was typically 35 to 45% narrower than by G₀W₀ in our tests.", "With spin–orbit coupling a gap in r²SCAN+rVV10 is usually too narrow, so it needn't be nearer the real one than the gap without."], "values": {"r²SCAN_gap_without_the_coupling_eV": 4.18, "r²SCAN_gap_with_the_coupling_eV": 3.97, "valence_top_at": "zone-boundary point k = (0.5, 0, 0)", "conduction_bottom_at": "zone-boundary point k = (0.5, 0, 0)", "valence_spin_splitting_meV": 0, "valence_spin_splitting_coefficient_α_eV_Å": 0, "conduction_spin_splitting_meV": 0, "conduction_spin_splitting_coefficient_α_eV_Å": 0}, "structure": {"cell": {"a": 7.706, "b": 5.696, "c": 16.501, "beta": 108.71}, "sites": [["C", "4e", 0.0691, 0.1841, 0.3679], ["C", "4e", 0.1712, 0.5869, 0.4253], ["C", "4e", 0.2272, 0.1444, 0.8948], ["H", "4e", 0.0541, 0.6634, 0.3762], ["H", "4e", 0.1133, 0.5484, 0.0903], ["H", "4e", 0.1344, 0.5558, 0.4827], ["H", "4e", 0.1876, 0.0587, 0.767], ["H", "4e", 0.2851, 0.7109, 0.4407], ["H", "4e", 0.3378, 0.2267, 0.9462], ["H", "4e", 0.3524, 0.2615, 0.8072], ["H", "4e", 0.3927, -0.0203, 0.8335], ["O", "4e", 0.0022, 0.6498, 0.0707], ["O", "4e", 0.0172, 0.0932, 0.2974], ["N", "4e", 0.2937, 0.11, 0.8206], ["I", "4e", 0.4148, 0.114, 0.6306]], "relaxed_in": "r²SCAN+rVV10", "starting_structure": "a measured one from the Crystallography Open Database"}, "ground_state": {"method": "r²SCAN+rVV10", "program": "dft", "energy_above_hull_meV_per_atom": 115, "magnetic_order": "none"}, "notes_on_the_results": {"notes": ["Without the coupling, the valence edge at the zone-boundary point k = (0.5, 0, 0) has three levels within 206 meV. With it, the second pair of levels there lies 121 meV lower than the first, and the third 335 meV lower. The closest fit to one threefold level has a split-off energy of 236 meV. That doesn't count as a value, since without the coupling another level lies only 62 meV beyond them, and may be among those pairs.", "Without the coupling, the conduction edge isn't a threefold level that lies clear of the other bands, so it gets no split-off energy."]}, "run_times": {"this_property": ["r²SCAN single point, 2 runs (60 atoms): 11 s (18 k-points) and 23 s (60 k-points) on 16 vCPUs (Intel Xeon).", "r²SCAN single point with band energies, 2 runs (60 atoms, 18 k-points): 15 s (bands at 28 k-points) and 35 s (bands at 41 k-points) on 16 vCPUs (Intel Xeon).", "r²SCAN+SOC single point with band energies (60 atoms, 18 k-points, with a search for the band edges over many further k-points): 42 s on 16 vCPUs (Intel Xeon).", "Together these used 34 vCPU-minutes."]}}